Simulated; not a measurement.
{"formula": "Gd2GeO5", "space_group": "C2/c", "property": "effective masses", "method": {"name": "r²SCAN without spin–orbit coupling or phonons, as the bare bands' conductivity masses, averaged over each edge's carriers at 300 K", "program": "The DFT code and BoltzTraP2 26.3.1", "known_error": "We have no test on magnets or on bands as narrow as its holes', whose masses depend strongly on the functional, and whose real carriers often hop as small polarons."}, "notes": ["A carrier's mass is the harmonic mean over directions.", "The distance to the next band is the least at one k-point, among the states within 0.1 eV of the edge.", "Spin–orbit coupling on its heavy atoms can change the masses markedly.", "The moments are held in their order, which a real crystal may have lost at 300 K. Another order, even of nearly the same energy, can halve or double a heavy mass.", "Values are capped at 50 mₑ. A heavier mass is only rough, and the interpolation's noise can make it far too light.", "The remaining notes are on the crystal's structure and ground state.", "The gap in r²SCAN is typically 20 to 30% too narrow, by our tests.", "r²SCAN can choose the wrong magnetic order, or give one to a crystal that really has none."], "structure": {"cell": {"a": 15.022, "b": 6.914, "c": 10.613, "beta": 121.88}, "sites": [["Gd", "8f", 0.0351, 0.2434, 0.4636], ["Gd", "8f", 0.1381, 0.1296, 0.8358], ["Ge", "8f", 0.1839, 0.4064, 0.3095], ["O", "8f", 0.0171, 0.0965, 0.8978], ["O", "8f", 0.0848, 0.4987, 0.6388], ["O", "8f", 0.1163, 0.2036, 0.3199], ["O", "8f", 0.198, 0.1513, 0.674], ["O", "8f", 0.203, 0.4299, 0.9473]], "relaxed_in": "r²SCAN", "starting_structure": "a calculated one from the Open Quantum Materials Database"}, "values": {"electron_mass_mₑ": 0.58, "electron_masses_by_direction_mₑ": {"at 19° from the normal to the bc plane": 0.53, "along b": 0.58, "at 19° from c": 0.64}, "electron_density_of_states_mass_mₑ": 0.56, "effective_density_of_conduction_states_at_300_K_per_cm3": 1e+19, "conduction_bottom_at": "Γ", "distance_to_the_next_conduction_band_of_its_spin_eV": 0.32, "hole_mass_mₑ": 4.3, "hole_masses_by_direction_mₑ": {"at 2° from c": 1.6, "along b": 16, "at 2° from the normal to the bc plane": "over 50"}, "hole_density_of_states_mass_mₑ": 6.9, "effective_density_of_valence_states_at_300_K_per_cm3": 4.5e+20, "valence_top_at": "Γ", "distance_to_the_next_valence_band_of_its_spin_eV": 0.1}, "ground_state": {"method": "r²SCAN", "program": "dft", "energy_above_hull_meV_per_atom": 0, "magnetic_order": "antiferromagnetic"}, "notes_on_the_results": {"notes": ["Holes, whose edge lies at Γ: 1.61 mₑ at 2° from c, 15.7 along b and 85 at 2° from the normal to the bc plane, with a harmonic mean of 4.31. Their density-of-states mass, with all bands and valleys, is 6.88 mₑ. At the edge's own wavevector, the next band of its spin lies 0.24 eV lower. Among the states within 0.1 eV of the edge, that vertical distance falls to about 0.10 eV."]}, "run_times": {"this_property": ["r²SCAN single point with band energies, 9 runs (32 atoms, 100 k-points, spin-polarised): from 1.9 min (bands at 37 k-points) to 4.2 min (bands at 128 k-points) on 16 vCPUs (AMD EPYC), summing to 32 min.", "BoltzTraP2, band interpolation and Boltzmann transport (32 atoms, 32 bands, 522 irreducible k-points): 14 s on 4 vCPUs (AMD EPYC).", "Together these used 8.4 vCPU-hours."]}}